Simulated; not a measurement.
{"material": "ScSi on 6H-SiC(0001)", "family": "contacts to silicon carbide", "design": {"semiconductor": "6H-SiC", "face": "(0001)", "contact": "ScSi"}, "name": "ScSi on 6H-SiC(0001)", "semiconductor": "6H-SiC", "semiconductor_face": "(0001)", "contact": "ScSi", "contact_structure": "CrB type", "contact_space_group": "Cmcm", "spin": "none, so any magnetic order is left out", "terminating_element": null, "segregated_element": null, "method": "Periodic cells of alternating semiconductor and contact, each with two interfaces and its own orientation of the contact, which takes the strain. The learned potential PET-MAD chose each cell's endings and arrangement. Our DFT code then relaxed all but the semiconductor's middle in r²SCAN (PAW, 480 eV). A barrier joins r²SCAN's Fermi level to the bulk's HSE06 band edges through the electrostatic potential in that middle, with spin–orbit coupling in the valence edge. It is the named face's, and the interface energy is the mean of that face's and the opposite one's. The interface energy is against the bulk semiconductor and the strained contact, whose strain energy is the learned potential's, at the chemical potentials given, which are in the middle of any range that is left free, and against the pure element for any added atoms. That with no reservoir has each cell at the potentials that favour it least, of those that the two crystals allow. A relaxation has settled once its forces are under 0.12 eV/Å and the next step promises under 0.03 eV, or once they are under 0.35 eV/Å and two steps have gained under 0.03 eV.", "check_against_measurements": {"summary": "This method failed its comparison with measurements on such contacts. Against 8 published barriers of cleanly laid or reacted contacts on bare 6H-SiC, it was 0.39 eV off (root mean square), and 0.18 eV too high on average. Seven more, on oxygen-covered 3C-SiC, were 0.71 eV too low. Over all 15, the difference between two contacts was 0.51 eV off, which is worse than the 0.41 eV of predicting none, and had the right sign in only 12 of 23 pairs that differ by 0.2 eV or more. Most compounds, and interface energies, are unchecked. The calculated gaps are 0.11 to 0.14 eV under the measured ones in Hara's thesis (Kyoto University). So these values are this method's, and aren't known to be a real contact's.", "properties": {}}, "notes": ["on this polar face the barrier is rough, as the potential's slope in the semiconductor's middle is followed in a straight line to the face", "every interface is clean and at 0 K; the search lets the outer 3 to 4 Å of each crystal mix, which for a reactive metal can take up most or all of the contact, as that may be only 11 Å thick", "the search is short and can miss the lowest arrangement, and the barriers have no image lowering or band bending", "the k-mesh is shifted to leave out the zone's centre, so states at a band's very edge aren't sampled; a negative barrier means that the Fermi level lies in the band, and its size is rough", "VASP supplied the band edges' small steps from the k-mesh to the true extrema, and the spin–orbit shift", "the search could add or remove outer atoms, so the element that meets the contact needn't be the one that usually ends this face"], "electron_barrier_eV": 0.9, "hole_barrier_eV": 2.01, "hse06_band_gap_eV": 2.91, "interface_energy_J_per_m2": 2.02, "interface_energy_with_no_reservoir_J_per_m2": 2.1, "values_are": "means over the cells", "cells_without_a_result": 0, "barrier_standard_error_eV": 0.16, "barrier_standard_error_is": "from these cells' scatter", "chemical_potentials_against_the_elements_eV": {"Si": -0.36, "C": -0.36, "Sc": -1.42}, "cells": [{"contact_face": "(111)", "contact_strains_percent": [4.0, -0.7], "area_angstrom2": 57.4, "formula": "C63Sc20Si83", "electron_barrier_eV": 0.86, "hole_barrier_eV": 2.05, "interface_energy_J_per_m2": 1.95, "rough_electron_barrier_at_the_opposite_face_eV": 1.81, "k_mesh": [6, 4, 1], "largest_force_eV_per_angstrom": 0.088, "relaxation_settled": true, "thickest_mixed_layer_angstrom": 0.0, "contact_atoms": 40, "contact_atoms_over_3.6_angstrom_from_the_semiconductors": 24, "structure_from_the_learned_potential": {"lattice_angstrom": [[0.0, 5.329, 0.0], [-10.768, -2.664, 0.0], [2.405, 2.252, 35.785]], "species": ["Sc", "Sc", "Sc", "Sc", "Si", "Si", "Si", "Si", "Sc", "Sc", "Sc", "Sc", "Si", "Si", "C", "C", "C", "C", "C", "C", "C", "Si", "Si", "Si", "Si", "Si", "Si", "Si", "C", "C", "C", "C", "C", "C", "C", "Si", "Si", "Si", "Si", "Si", "Si", "Si", "C", "C", "C", "C", "C", "C", "C", "Si", "Si", "Si", "Si", "Si", "Si", "Si", "C", "C", "C", "C", "C", "C", "C", "Si", "Si", "Si", "Si", "Si", "Si", "Si", "C", "C", "C", "C", "C", "C", "C", "Si", "Si", "Si", "Si", "Si", "Si", "Si", "C", "C", "C", "C", "C", "C", "C", "Si", "Si", "Si", "Si", "Si", "Si", "Si", "C", "C", "C", "C", "C", "C", "C", "Si", "Si", "Si", "Si", "Si", "Si", "Si", "C", "C", "C", "C", "C", "C", "C", "Si", "Si", "Si", "Si", "Si", "Si", "Si", "C", "C", "C", "C", "C", "C", "C", "Si", "Si", "Si", "Si", "Si", "Si", "Si", "Si", "Si", "Sc", "Sc", "Sc", "Sc", "Si", "Si", "Si", "Si", "Sc", "Sc", "Sc", "Si", "Si", "Sc", "Si", "Si", "Sc", "Sc", "Sc", "Sc", "Si", "Si", "Si", "Si"], "cartesian_positions_angstrom": [[-9.404, -1.21, -15.476], [-4.012, 2.913, -15.371], [-1.937, 0.19, -14.855], [-7.334, 1.471, -14.842], [-4.782, 0.317, -14.78], [-10.172, 1.538, -14.756], [-9.329, 0.056, -13.109], [-3.871, -0.936, -12.96], [-6.705, -1.213, -12.662], [-1.402, 3.041, -12.406], [-4.632, 1.758, -12.287], [-10.102, 2.729, -12.249], [-2.063, 0.495, -12.238], [-7.624, 1.358, -12.149], [-6.142, 3.516, -10.468], [-0.017, 3.614, -10.445], [-3.051, 3.508, -10.442], [-1.553, 0.886, -10.414], [-9.22, -1.786, -10.371], [-7.672, 0.893, -10.312], [-4.618, 0.899, -10.296], [-4.609, -0.898, -9.856], [-10.729, -0.838, -9.83], [-7.68, -0.934, -9.794], [-1.551, 4.418, -9.766], [-9.243, 1.776, -9.736], [-3.095, 1.784, -9.735], [-6.131, 1.795, -9.71], [-0.012, 1.784, -7.91], [-4.611, -0.905, -7.901], [-7.682, -0.893, -7.88], [-1.549, 4.446, -7.868], [-9.239, 1.771, -7.849], [-3.068, 1.776, -7.843], [-6.156, 1.783, -7.829], [-6.141, -0.01, -7.25], [-0.01, 0.008, -7.253], [-9.23, -0.01, -7.252], [-3.092, -0.007, -7.245], [-1.537, 2.669, -7.241], [-4.612, 2.671, -7.23], [-7.696, 2.666, -7.229], [-9.232, -0.004, -5.35], [-6.153, -0.005, -5.346], [-7.696, 2.664, -5.336], [-3.081, -0.002, -5.343], [-4.614, 2.665, -5.334], [-0.005, 0.005, -5.351], [-1.535, 2.666, -5.343], [0.0, 1.777, -4.722], [-7.692, -0.888, -4.722], [-9.234, 1.776, -4.726], [-4.616, -0.889, -4.719], [-6.153, 1.773, -4.723], [-1.541, 4.443, -4.724], [-3.076, 1.775, -4.723], [0.0, 1.776, -2.831], [-7.692, -0.888, -2.831], [-9.23, 1.776, -2.831], [-4.615, -0.888, -2.831], [-6.153, 1.776, -2.831], [-1.538, 4.441, -2.831], [-3.077, 1.776, -2.831], [-1.538, 0.888, -2.204], [-9.23, -1.776, -2.204], [0.0, 3.553, -2.204], [-6.153, 3.553, -2.204], [-7.692, 0.888, -2.204], [-3.077, 3.553, -2.204], [-4.615, 0.888, -2.204], [-1.538, 0.888, -0.317], [-9.23, -1.776, -0.317], [0.0, 3.553, -0.317], [-6.153, 3.553, -0.317], [-7.692, 0.888, -0.317], [-3.077, 3.553, -0.317], [-4.615, 0.888, -0.317], [-9.23, 0.0, 0.314], [-6.153, 0.0, 0.314], [-7.692, 2.664, 0.314], [-3.077, 0.0, 0.314], [-4.615, 2.664, 0.314], [0.0, 0.0, 0.314], [-1.538, 2.664, 0.314], [-9.23, 0.0, 2.206], [-6.153, 0.0, 2.206], [-7.692, 2.664, 2.206], [-3.077, 0.0, 2.206], [-4.615, 2.664, 2.206], [0.0, 0.0, 2.206], [-1.538, 2.664, 2.206], [-1.538, 0.888, 2.831], [-9.23, -1.776, 2.831], [0.0, 3.553, 2.831], [-6.153, 3.553, 2.831], [-7.692, 0.888, 2.831], [-3.077, 3.553, 2.831], [-4.615, 0.888, 2.831], [-1.537, 0.892, 4.72], [-9.226, -1.784, 4.729], [0.004, 3.551, 4.724], [-6.157, 3.558, 4.728], [-7.69, 0.884, 4.732], [-3.079, 3.556, 4.716], [-4.62, 0.89, 4.72], [0.008, 1.773, 5.344], [-7.698, -0.891, 5.363], [-9.226, 1.766, 5.358], [-4.616, -0.887, 5.345], [-6.153, 1.784, 5.348], [-1.538, 4.444, 5.333], [-3.084, 1.779, 5.332], [-1.535, 4.446, 7.216], [-3.093, 1.783, 7.214], [-10.758, -0.899, 7.238], [-4.612, -0.882, 7.241], [-6.149, 1.794, 7.245], [-9.222, 1.758, 7.268], [-7.7, -0.889, 7.278], [-1.545, 2.658, 7.805], [-3.068, 0.015, 7.843], [-6.148, 0.021, 7.853], [-10.764, 2.651, 7.86], [-4.61, 2.676, 7.884], [-7.688, 2.655, 7.89], [-9.244, -0.013, 7.916], [-1.553, 2.639, 9.651], [-6.142, 0.054, 9.732], [-10.763, 2.62, 9.763], [-3.053, 0.031, 9.746], [-7.681, 2.648, 9.813], [-4.598, 2.692, 9.833], [-9.257, -0.032, 9.901], [-1.543, 4.384, 10.326], [-4.608, -0.807, 10.338], [-7.632, -0.889, 10.387], [-0.119, 1.713, 10.402], [-3.023, 1.798, 10.434], [-9.235, 1.781, 10.475], [-6.13, 1.789, 10.49], [-1.383, 3.629, 12.541], [-6.924, -0.709, 12.625], [-4.356, 3.249, 12.648], [-9.598, -0.316, 12.659], [-2.093, 0.932, 13.1], [-7.49, 2.067, 13.133], [-5.004, 0.668, 13.142], [-10.329, 2.342, 13.296], [-4.075, -0.567, 15.041], [-9.47, 0.899, 15.077], [-1.536, 3.586, 15.224], [-6.911, -0.457, 15.236], [-4.844, 2.154, 15.688], [-7.691, 2.311, 15.899], [-2.314, 0.977, 15.862], [-10.219, -1.71, 15.773], [-6.792, 0.895, 17.616], [-1.408, 4.924, 17.646], [-4.257, -0.34, 17.795], [-9.642, 1.011, 17.82], [-7.597, -1.679, 18.306], [-2.213, 2.333, 18.291], [-5.057, 2.404, 18.475], [-10.442, -1.568, 18.508], [-4.131, 1.008, 20.253], [-9.536, 2.361, 20.261]]}, "structure_relaxed_in_r2scan": {"lattice_angstrom": [[0.0, 5.329, 0.0], [-10.768, -2.664, 0.0], [2.421, 2.262, 35.778]], "species": ["Sc", "Sc", "Sc", "Sc", "Si", "Si", "Si", "Si", "Sc", "Sc", "Sc", "Sc", "Si", "Si", "C", "C", "C", "C", "C", "C", "C", "Si", "Si", "Si", "Si", "Si", "Si", "Si", "C", "C", "C", "C", "C", "C", "C", "Si", "Si", "Si", "Si", "Si", "Si", "Si", "C", "C", "C", "C", "C", "C", "C", "Si", "Si", "Si", "Si", "Si", "Si", "Si", "C", "C", "C", "C", "C", "C", "C", "Si", "Si", "Si", "Si", "Si", "Si", "Si", "C", "C", "C", "C", "C", "C", "C", "Si", "Si", "Si", "Si", "Si", "Si", "Si", "C", "C", "C", "C", "C", "C", "C", "Si", "Si", "Si", "Si", "Si", "Si", "Si", "C", "C", "C", "C", "C", "C", "C", "Si", "Si", "Si", "Si", "Si", "Si", "Si", "C", "C", "C", "C", "C", "C", "C", "Si", "Si", "Si", "Si", "Si", "Si", "Si", "C", "C", "C", "C", "C", "C", "C", "Si", "Si", "Si", "Si", "Si", "Si", "Si", "Si", "Si", "Sc", "Sc", "Sc", "Sc", "Si", "Si", "Si", "Si", "Sc", "Sc", "Sc", "Si", "Si", "Sc", "Si", "Si", "Sc", "Sc", "Sc", "Sc", "Si", "Si", "Si", "Si"], "cartesian_positions_angstrom": [[-9.421, -1.199, -15.466], [-4.025, 2.91, -15.382], [-1.953, 0.157, -14.829], [-7.319, 1.459, -14.811], [-4.789, 0.314, -14.755], [-10.193, 1.539, -14.728], [-9.317, 0.065, -13.099], [-3.874, -0.974, -12.922], [-6.719, -1.19, -12.63], [-1.369, 3.037, -12.431], [-4.65, 1.726, -12.305], [-10.108, 2.728, -12.224], [-2.087, 0.488, -12.23], [-7.614, 1.403, -12.144], [-6.138, 3.517, -10.447], [-0.014, 3.609, -10.447], [-3.048, 3.514, -10.44], [-1.559, 0.879, -10.416], [-9.212, -1.781, -10.367], [-7.668, 0.897, -10.312], [-4.621, 0.897, -10.297], [-4.606, -0.9, -9.843], [-10.732, -0.845, -9.824], [-7.674, -0.926, -9.783], [-1.541, 4.418, -9.763], [-9.231, 1.775, -9.732], [-3.098, 1.785, -9.74], [-6.129, 1.79, -9.704], [-0.011, 1.784, -7.907], [-4.611, -0.905, -7.896], [-7.684, -0.892, -7.877], [-1.551, 4.445, -7.869], [-9.238, 1.773, -7.852], [-3.071, 1.778, -7.85], [-6.157, 1.779, -7.826], [-6.142, -0.011, -7.247], [-0.01, 0.006, -7.256], [-9.229, -0.008, -7.253], [-3.092, -0.005, -7.248], [-1.54, 2.667, -7.244], [-4.613, 2.669, -7.231], [-7.692, 2.666, -7.228], [-9.231, -0.004, -5.351], [-6.151, -0.005, -5.344], [-7.696, 2.664, -5.336], [-3.079, -0.002, -5.345], [-4.613, 2.664, -5.334], [-0.005, 0.005, -5.354], [-1.534, 2.667, -5.345], [-0.001, 1.777, -4.724], [-7.691, -0.889, -4.723], [-9.234, 1.777, -4.727], [-4.614, -0.89, -4.72], [-6.153, 1.773, -4.724], [-1.54, 4.443, -4.725], [-3.076, 1.775, -4.724], [0.0, 1.776, -2.831], [-7.692, -0.888, -2.831], [-9.23, 1.776, -2.831], [-4.615, -0.888, -2.831], [-6.153, 1.776, -2.831], [-1.538, 4.441, -2.831], [-3.077, 1.776, -2.831], [-1.538, 0.888, -2.204], [-9.23, -1.776, -2.204], [0.0, 3.553, -2.204], [-6.153, 3.553, -2.204], [-7.692, 0.888, -2.204], [-3.077, 3.553, -2.204], [-4.615, 0.888, -2.204], [-1.538, 0.888, -0.317], [-9.23, -1.776, -0.317], [0.0, 3.553, -0.317], [-6.153, 3.553, -0.317], [-7.692, 0.888, -0.317], [-3.077, 3.553, -0.317], [-4.615, 0.888, -0.317], [-9.23, 0.0, 0.314], [-6.153, 0.0, 0.314], [-7.692, 2.664, 0.314], [-3.077, 0.0, 0.314], [-4.615, 2.664, 0.314], [0.0, 0.0, 0.314], [-1.538, 2.664, 0.314], [-9.23, 0.0, 2.206], [-6.153, 0.0, 2.206], [-7.692, 2.664, 2.206], [-3.077, 0.0, 2.206], [-4.615, 2.664, 2.206], [0.0, 0.0, 2.206], [-1.538, 2.664, 2.206], [-1.538, 0.888, 2.831], [-9.23, -1.776, 2.831], [0.0, 3.553, 2.831], [-6.153, 3.553, 2.831], [-7.692, 0.888, 2.831], [-3.077, 3.553, 2.831], [-4.615, 0.888, 2.831], [-1.537, 0.891, 4.72], [-9.225, -1.785, 4.727], [0.006, 3.549, 4.724], [-6.153, 3.555, 4.725], [-7.689, 0.886, 4.728], [-3.077, 3.554, 4.717], [-4.618, 0.888, 4.72], [0.01, 1.77, 5.346], [-7.693, -0.889, 5.355], [-9.224, 1.766, 5.358], [-4.613, -0.889, 5.346], [-6.151, 1.782, 5.347], [-1.535, 4.443, 5.336], [-3.084, 1.778, 5.336], [-1.533, 4.443, 7.217], [-3.091, 1.78, 7.219], [-10.756, -0.903, 7.239], [-4.61, -0.886, 7.241], [-6.144, 1.79, 7.24], [-9.222, 1.757, 7.261], [-7.693, -0.887, 7.262], [-1.542, 2.654, 7.812], [-3.066, 0.011, 7.848], [-6.144, 0.02, 7.855], [-10.759, 2.645, 7.874], [-4.61, 2.672, 7.889], [-7.687, 2.658, 7.879], [-9.238, -0.014, 7.915], [-1.551, 2.638, 9.652], [-6.135, 0.045, 9.731], [-10.75, 2.61, 9.769], [-3.044, 0.013, 9.746], [-7.679, 2.664, 9.779], [-4.604, 2.678, 9.841], [-9.247, -0.037, 9.887], [-1.525, 4.375, 10.333], [-4.599, -0.81, 10.349], [-7.633, -0.893, 10.382], [-0.119, 1.704, 10.41], [-3.022, 1.781, 10.441], [-9.202, 1.773, 10.487], [-6.154, 1.788, 10.478], [-1.354, 3.615, 12.558], [-6.893, -0.739, 12.634], [-4.337, 3.248, 12.648], [-9.57, -0.28, 12.613], [-2.131, 0.918, 13.112], [-7.517, 2.046, 13.141], [-5.03, 0.688, 13.199], [-10.352, 2.384, 13.296], [-4.105, -0.596, 15.032], [-9.493, 0.903, 15.046], [-1.552, 3.606, 15.214], [-6.929, -0.442, 15.232], [-4.871, 2.15, 15.714], [-7.712, 2.321, 15.9], [-2.339, 0.998, 15.864], [-10.251, -1.726, 15.774], [-6.8, 0.889, 17.625], [-1.417, 4.925, 17.64], [-4.262, -0.308, 17.794], [-9.641, 1.039, 17.813], [-7.624, -1.694, 18.314], [-2.236, 2.323, 18.302], [-5.068, 2.428, 18.494], [-10.445, -1.543, 18.511], [-4.133, 0.997, 20.274], [-9.539, 2.349, 20.262]]}}, {"contact_face": "(010)", "contact_strains_percent": [2.0, -3.8], "area_angstrom2": 57.4, "formula": "C64Sc28Si90", "electron_barrier_eV": 0.58, "hole_barrier_eV": 2.33, "interface_energy_J_per_m2": 2.08, "rough_electron_barrier_at_the_opposite_face_eV": 1.92, "k_mesh": [4, 4, 1], "largest_force_eV_per_angstrom": 0.047, "relaxation_settled": true, "thickest_mixed_layer_angstrom": 0.0, "contact_atoms": 55, "contact_atoms_over_3.6_angstrom_from_the_semiconductors": 39, "structure_from_the_learned_potential": {"lattice_angstrom": [[-1.538, 7.993, 0.0], [-6.153, -5.329, 0.0], [-2.61, 1.494, 40.312]], "species": ["Sc", "Sc", "Sc", "Sc", "Si", "Si", "Si", "Si", "Si", "Si", "Si", "Si", "Sc", "Sc", "Sc", "Sc", "C", "C", "C", "C", "C", "C", "C", "Si", "Si", "Si", "Si", "Si", "Si", "Si", "C", "C", "C", "C", "C", "C", "C", "Si", "Si", "Si", "Si", "Si", "Si", "Si", "C", "C", "C", "C", "C", "C", "C", "Si", "Si", "Si", "Si", "Si", "Si", "Si", "C", "C", "C", "C", "C", "C", "C", "Si", "Si", "Si", "Si", "Si", "Si", "Si", "C", "C", "C", "C", "C", "C", "C", "Si", "Si", "Si", "Si", "Si", "Si", "Si", "C", "C", "C", "C", "C", "C", "C", "Si", "Si", "Si", "Si", "Si", "Si", "Si", "C", "C", "C", "C", "C", "C", "C", "Si", "Si", "Si", "Si", "Si", "Si", "Si", "C", "C", "C", "C", "C", "C", "C", "Si", "Si", "Si", "Si", "Si", "Si", "Si", "C", "C", "C", "C", "C", "C", "C", "Si", "Si", "Si", "Si", "Si", "Si", "Si", "Si", "Si", "C", "Si", "Sc", "Sc", "Sc", "Sc", "Sc", "Sc", "Sc", "Sc", "Si", "Si", "Si", "Si", "Si", "Si", "Si", "Si", "Sc", "Sc", "Sc", "Sc", "Sc", "Sc", "Sc", "Sc", "Si", "Si", "Si", "Si", "Si", "Si", "Si", "Si", "Sc", "Sc", "Sc", "Sc"], "cartesian_positions_angstrom": [[-6.792, -1.618, -15.332], [-6.016, 3.713, -15.306], [-2.957, 6.399, -15.3], [-3.724, 1.068, -15.293], [-6.438, 1.052, -14.836], [-1.008, 1.045, -14.81], [-4.122, -1.608, -14.812], [-3.321, 3.724, -14.797], [-4.437, 5.126, -13.277], [-5.258, -0.232, -13.286], [-2.134, 2.379, -13.269], [-7.542, 2.376, -13.242], [-5.543, -2.928, -12.305], [-1.795, 4.997, -12.281], [-4.712, 2.616, -12.055], [-2.721, -0.153, -12.069], [-6.146, 3.572, -10.454], [-4.572, 0.939, -10.442], [-3.104, 3.584, -10.434], [-6.189, -1.819, -10.4], [-3.089, -1.7, -10.391], [-1.533, 0.838, -10.372], [-1.542, 6.131, -10.344], [-4.657, -0.855, -9.837], [-6.185, 1.754, -9.83], [-4.623, 4.513, -9.818], [-3.04, 1.801, -9.784], [-6.175, -3.606, -9.758], [-1.499, -0.932, -9.74], [-1.547, 4.372, -9.711], [-6.15, 1.779, -7.897], [-4.627, -0.876, -7.896], [-4.62, 4.453, -7.886], [-3.072, 1.785, -7.866], [-6.15, -3.563, -7.855], [-1.537, -0.897, -7.838], [-1.546, 4.421, -7.825], [-4.618, 2.674, -7.266], [-4.615, -2.653, -7.259], [-3.085, 0.002, -7.258], [-6.153, 0.004, -7.251], [-7.684, 2.656, -7.238], [-3.086, 5.321, -7.23], [-1.536, 2.649, -7.222], [-4.617, -2.661, -5.35], [-6.154, 0.003, -5.347], [-3.081, 0.0, -5.35], [-4.617, 2.667, -5.354], [0.003, -0.003, -5.339], [-1.538, 2.659, -5.33], [-3.081, 5.325, -5.334], [-6.15, -3.554, -4.722], [-1.538, 4.44, -4.723], [-4.616, -0.887, -4.727], [-6.151, 1.776, -4.725], [-1.541, -0.888, -4.726], [-3.081, 1.775, -4.726], [-4.619, 4.44, -4.725], [-6.153, -3.553, -2.831], [-1.538, 4.441, -2.831], [-4.615, -0.888, -2.831], [-6.153, 1.776, -2.831], [-1.538, -0.888, -2.831], [-3.077, 1.776, -2.831], [-4.615, 4.441, -2.831], [-1.538, 0.888, -2.204], [-3.077, 3.553, -2.204], [-6.153, -1.776, -2.204], [-1.538, 6.217, -2.204], [-3.077, -1.776, -2.204], [-4.615, 0.888, -2.204], [-6.153, 3.553, -2.204], [-1.538, 0.888, -0.317], [-3.077, 3.553, -0.317], [-6.153, -1.776, -0.317], [-1.538, 6.217, -0.317], [-3.077, -1.776, -0.317], [-4.615, 0.888, -0.317], [-6.153, 3.553, -0.317], [-4.615, -2.664, 0.314], [-6.153, 0.0, 0.314], [-3.077, 0.0, 0.314], [-4.615, 2.664, 0.314], [0.0, 0.0, 0.314], [-1.538, 2.664, 0.314], [-3.077, 5.329, 0.314], [-4.615, -2.664, 2.206], [-6.153, 0.0, 2.206], [-3.077, 0.0, 2.206], [-4.615, 2.664, 2.206], [0.0, 0.0, 2.206], [-1.538, 2.664, 2.206], [-3.077, 5.329, 2.206], [-1.538, 0.888, 2.831], [-3.077, 3.553, 2.831], [-6.153, -1.776, 2.831], [-1.538, 6.217, 2.831], [-3.077, -1.776, 2.831], [-4.615, 0.888, 2.831], [-6.153, 3.553, 2.831], [-1.539, 0.893, 4.723], [-3.077, 3.562, 4.726], [-6.15, -1.782, 4.721], [-1.531, 6.224, 4.721], [-3.081, -1.776, 4.737], [-4.622, 0.883, 4.731], [-6.15, 3.546, 4.728], [-6.145, -3.559, 5.341], [-1.525, 4.45, 5.329], [-4.626, -0.893, 5.359], [-6.151, 1.775, 5.367], [-1.532, -0.884, 5.333], [-3.088, 1.781, 5.331], [-4.622, 4.436, 5.353], [-1.514, 4.458, 7.215], [-3.092, 1.781, 7.215], [-1.529, -0.886, 7.22], [-6.139, -3.559, 7.24], [-4.625, 4.432, 7.265], [-4.638, -0.89, 7.28], [-6.151, 1.784, 7.299], [-1.539, 2.671, 7.775], [-3.064, 5.321, 7.801], [-3.074, 0.0, 7.813], [-1.545, 7.999, 7.888], [-4.62, -2.668, 7.899], [-4.607, 2.66, 7.917], [-6.164, 0.024, 7.935], [-1.545, 2.679, 9.609], [-3.042, 5.298, 9.664], [-3.059, -0.012, 9.679], [-0.031, 0.024, 9.833], [-4.622, -2.652, 9.883], [-4.593, 2.663, 9.898], [-6.176, 0.072, 9.94], [-1.575, -0.957, 10.304], [-2.982, 1.738, 10.363], [-1.554, 4.379, 10.365], [-6.25, -3.502, 10.38], [-4.546, 4.487, 10.397], [-4.585, -0.818, 10.41], [-6.192, 1.928, 10.63], [-1.208, 2.882, 12.444], [-3.664, 5.777, 12.456], [-6.303, 2.334, 12.533], [-3.814, -0.414, 12.603], [-4.708, -3.037, 12.733], [-0.942, 0.164, 12.786], [-3.983, 2.465, 12.79], [-6.535, 0.076, 12.833], [-6.317, 2.53, 14.923], [-3.237, 5.213, 15.052], [-0.951, 2.581, 15.063], [-4.005, -0.136, 15.162], [-6.704, -0.1, 15.636], [-3.646, 2.549, 15.608], [-1.296, -0.102, 15.615], [-4.41, -2.811, 15.605], [-5.558, -1.463, 17.232], [-2.469, 1.224, 17.231], [-1.697, 6.559, 17.228], [-4.799, 3.866, 17.218], [-2.1, 3.889, 17.822], [-5.168, 1.212, 17.838], [-2.856, -1.457, 17.815], [-5.938, -4.114, 17.836], [-5.555, -1.451, 19.988], [-2.477, 1.216, 19.988], [-1.708, 6.545, 19.984], [-4.786, 3.878, 19.982], [-2.092, 3.88, 20.583], [-5.169, 1.215, 20.591], [-2.863, -1.45, 20.58], [-5.937, -4.113, 20.593], [-0.94, 2.548, 22.192], [-4.016, -0.122, 22.189], [-3.247, 5.209, 22.182], [-6.323, 2.546, 22.195], [-3.633, 2.545, 22.762], [-6.706, -0.118, 22.76], [-4.4, -2.784, 22.764], [-1.324, -0.118, 22.755]]}, "structure_relaxed_in_r2scan": {"lattice_angstrom": [[-1.538, 7.993, 0.0], [-6.153, -5.329, 0.0], [-2.624, 1.518, 40.377]], "species": ["Sc", "Sc", "Sc", "Sc", "Si", "Si", "Si", "Si", "Si", "Si", "Si", "Si", "Sc", "Sc", "Sc", "Sc", "C", "C", "C", "C", "C", "C", "C", "Si", "Si", "Si", "Si", "Si", "Si", "Si", "C", "C", "C", "C", "C", "C", "C", "Si", "Si", "Si", "Si", "Si", "Si", "Si", "C", "C", "C", "C", "C", "C", "C", "Si", "Si", "Si", "Si", "Si", "Si", "Si", "C", "C", "C", "C", "C", "C", "C", "Si", "Si", "Si", "Si", "Si", "Si", "Si", "C", "C", "C", "C", "C", "C", "C", "Si", "Si", "Si", "Si", "Si", "Si", "Si", "C", "C", "C", "C", "C", "C", "C", "Si", "Si", "Si", "Si", "Si", "Si", "Si", "C", "C", "C", "C", "C", "C", "C", "Si", "Si", "Si", "Si", "Si", "Si", "Si", "C", "C", "C", "C", "C", "C", "C", "Si", "Si", "Si", "Si", "Si", "Si", "Si", "C", "C", "C", "C", "C", "C", "C", "Si", "Si", "Si", "Si", "Si", "Si", "Si", "Si", "Si", "C", "Si", "Sc", "Sc", "Sc", "Sc", "Sc", "Sc", "Sc", "Sc", "Si", "Si", "Si", "Si", "Si", "Si", "Si", "Si", "Sc", "Sc", "Sc", "Sc", "Sc", "Sc", "Sc", "Sc", "Si", "Si", "Si", "Si", "Si", "Si", "Si", "Si", "Sc", "Sc", "Sc", "Sc"], "cartesian_positions_angstrom": [[-6.792, -1.654, -15.368], [-6.008, 3.684, -15.349], [-2.952, 6.364, -15.344], [-3.713, 1.037, -15.33], [-6.424, 1.025, -14.889], [-1.005, 1.016, -14.899], [-4.11, -1.642, -14.899], [-3.316, 3.698, -14.871], [-4.448, 5.087, -13.335], [-5.254, -0.293, -13.351], [-2.145, 2.335, -13.326], [-7.565, 2.347, -13.308], [-5.547, -2.986, -12.248], [-1.809, 4.942, -12.236], [-4.706, 2.6, -11.983], [-2.777, -0.177, -12.006], [-6.146, 3.58, -10.446], [-4.562, 0.933, -10.438], [-3.093, 3.592, -10.444], [-6.186, -1.806, -10.392], [-3.088, -1.707, -10.383], [-1.517, 0.852, -10.38], [-1.531, 6.141, -10.343], [-4.652, -0.861, -9.81], [-6.184, 1.753, -9.809], [-4.618, 4.513, -9.804], [-3.027, 1.805, -9.778], [-6.175, -3.591, -9.731], [-1.486, -0.926, -9.736], [-1.536, 4.388, -9.69], [-6.146, 1.784, -7.892], [-4.628, -0.869, -7.886], [-4.617, 4.459, -7.884], [-3.068, 1.793, -7.87], [-6.149, -3.557, -7.848], [-1.536, -0.888, -7.843], [-1.546, 4.427, -7.82], [-4.614, 2.679, -7.262], [-4.613, -2.648, -7.253], [-3.083, 0.008, -7.255], [-6.152, 0.01, -7.243], [-7.682, 2.661, -7.235], [-3.086, 5.329, -7.228], [-1.536, 2.656, -7.216], [-4.615, -2.658, -5.348], [-6.154, 0.006, -5.343], [-3.079, 0.005, -5.349], [-4.616, 2.67, -5.353], [0.004, -0.0, -5.339], [-1.536, 2.662, -5.328], [-3.08, 5.33, -5.334], [-6.149, -3.552, -4.721], [-1.538, 4.443, -4.722], [-4.615, -0.884, -4.726], [-6.15, 1.779, -4.723], [-1.54, -0.885, -4.725], [-3.08, 1.778, -4.724], [-4.618, 4.443, -4.724], [-6.153, -3.553, -2.831], [-1.538, 4.441, -2.831], [-4.615, -0.888, -2.831], [-6.153, 1.776, -2.831], [-1.538, -0.888, -2.831], [-3.077, 1.776, -2.831], [-4.615, 4.441, -2.831], [-1.538, 0.888, -2.204], [-3.077, 3.553, -2.204], [-6.153, -1.776, -2.204], [-1.538, 6.217, -2.204], [-3.077, -1.776, -2.204], [-4.615, 0.888, -2.204], [-6.153, 3.553, -2.204], [-1.538, 0.888, -0.317], [-3.077, 3.553, -0.317], [-6.153, -1.776, -0.317], [-1.538, 6.217, -0.317], [-3.077, -1.776, -0.317], [-4.615, 0.888, -0.317], [-6.153, 3.553, -0.317], [-4.615, -2.664, 0.314], [-6.153, 0.0, 0.314], [-3.077, 0.0, 0.314], [-4.615, 2.664, 0.314], [0.0, 0.0, 0.314], [-1.538, 2.664, 0.314], [-3.077, 5.329, 0.314], [-4.615, -2.664, 2.206], [-6.153, 0.0, 2.206], [-3.077, 0.0, 2.206], [-4.615, 2.664, 2.206], [0.0, 0.0, 2.206], [-1.538, 2.664, 2.206], [-3.077, 5.329, 2.206], [-1.538, 0.888, 2.831], [-3.077, 3.553, 2.831], [-6.153, -1.776, 2.831], [-1.538, 6.217, 2.831], [-3.077, -1.776, 2.831], [-4.615, 0.888, 2.831], [-6.153, 3.553, 2.831], [-1.536, 0.893, 4.723], [-3.073, 3.56, 4.728], [-6.147, -1.778, 4.721], [-1.53, 6.223, 4.719], [-3.078, -1.776, 4.735], [-4.616, 0.885, 4.728], [-6.146, 3.548, 4.724], [-6.141, -3.556, 5.339], [-1.523, 4.451, 5.334], [-4.621, -0.89, 5.359], [-6.146, 1.776, 5.358], [-1.53, -0.885, 5.334], [-3.081, 1.78, 5.337], [-4.617, 4.438, 5.354], [-1.511, 4.456, 7.218], [-3.082, 1.78, 7.222], [-1.523, -0.89, 7.215], [-6.136, -3.556, 7.23], [-4.619, 4.434, 7.261], [-4.624, -0.885, 7.276], [-6.142, 1.782, 7.275], [-1.531, 2.67, 7.795], [-3.06, 5.318, 7.816], [-3.057, -0.001, 7.832], [-1.535, 7.996, 7.872], [-4.616, -2.664, 7.897], [-4.603, 2.66, 7.913], [-6.155, 0.027, 7.93], [-1.537, 2.674, 9.63], [-3.038, 5.296, 9.682], [-3.035, -0.015, 9.696], [-0.008, 0.017, 9.779], [-4.622, -2.65, 9.86], [-4.591, 2.668, 9.87], [-6.16, 0.074, 9.916], [-1.536, -0.956, 10.326], [-2.984, 1.74, 10.401], [-1.541, 4.381, 10.388], [-6.237, -3.53, 10.383], [-4.554, 4.48, 10.403], [-4.577, -0.82, 10.41], [-6.186, 1.933, 10.616], [-1.254, 2.888, 12.494], [-3.718, 5.814, 12.532], [-6.324, 2.361, 12.522], [-3.865, -0.388, 12.619], [-4.762, -3.038, 12.739], [-0.969, 0.16, 12.863], [-4.005, 2.486, 12.822], [-6.623, 0.088, 12.853], [-6.336, 2.528, 14.948], [-3.245, 5.194, 15.086], [-0.975, 2.573, 15.105], [-4.035, -0.153, 15.174], [-6.723, -0.113, 15.645], [-3.67, 2.527, 15.619], [-1.318, -0.12, 15.637], [-4.438, -2.813, 15.606], [-5.57, -1.47, 17.25], [-2.489, 1.216, 17.256], [-1.713, 6.55, 17.258], [-4.813, 3.859, 17.223], [-2.117, 3.878, 17.817], [-5.184, 1.21, 17.841], [-2.868, -1.462, 17.818], [-5.955, -4.124, 17.832], [-5.562, -1.465, 20.012], [-2.483, 1.203, 20.024], [-1.718, 6.539, 20.014], [-4.798, 3.866, 20.009], [-2.105, 3.867, 20.588], [-5.176, 1.206, 20.598], [-2.871, -1.462, 20.589], [-5.946, -4.125, 20.595], [-0.947, 2.536, 22.22], [-4.02, -0.126, 22.221], [-3.255, 5.202, 22.217], [-6.33, 2.538, 22.223], [-3.635, 2.538, 22.746], [-6.716, -0.131, 22.746], [-4.406, -2.787, 22.754], [-1.335, -0.131, 22.752]]}}, {"contact_face": "(111)", "contact_strains_percent": [5.2, -1.8], "area_angstrom2": 57.4, "formula": "C63Sc20Si81", "electron_barrier_eV": 0.82, "hole_barrier_eV": 2.09, "interface_energy_J_per_m2": 1.97, "rough_electron_barrier_at_the_opposite_face_eV": 0.99, "k_mesh": [6, 4, 1], "largest_force_eV_per_angstrom": 0.069, "relaxation_settled": true, "thickest_mixed_layer_angstrom": 0.0, "contact_atoms": 38, "contact_atoms_over_3.6_angstrom_from_the_semiconductors": 24, "structure_from_the_learned_potential": {"lattice_angstrom": [[0.0, 5.329, 0.0], [-10.768, -2.664, 0.0], [1.661, 2.298, 35.177]], "species": ["Sc", "Sc", "Sc", "Sc", "Si", "Si", "Si", "Si", "Sc", "Sc", "Sc", "Sc", "C", "C", "C", "C", "C", "C", "C", "Si", "Si", "Si", "Si", "Si", "Si", "Si", "C", "C", "C", "C", "C", "C", "C", "Si", "Si", "Si", "Si", "Si", "Si", "Si", "C", "C", "C", "C", "C", "C", "C", "Si", "Si", "Si", "Si", "Si", "Si", "Si", "C", "C", "C", "C", "C", "C", "C", "Si", "Si", "Si", "Si", "Si", "Si", "Si", "C", "C", "C", "C", "C", "C", "C", "Si", "Si", "Si", "Si", "Si", "Si", "Si", "C", "C", "C", "C", "C", "C", "C", "Si", "Si", "Si", "Si", "Si", "Si", "Si", "C", "C", "C", "C", "C", "C", "C", "Si", "Si", "Si", "Si", "Si", "Si", "Si", "C", "C", "C", "C", "C", "C", "C", "Si", "Si", "Si", "Si", "Si", "Si", "Si", "C", "C", "C", "C", "C", "C", "C", "Si", "Si", "Si", "Si", "Si", "Si", "Si", "Si", "Sc", "Si", "Sc", "Si", "Sc", "Sc", "Si", "Si", "Si", "Sc", "Sc", "Sc", "Sc", "Si", "Si", "Si", "Si", "Sc", "Sc", "Sc", "Sc", "Si", "Si", "Si", "Si"], "cartesian_positions_angstrom": [[-5.329, 0.257, -14.896], [-10.702, -1.141, -14.794], [-2.114, 4.354, -14.448], [-7.486, 2.925, -14.43], [-8.064, 0.252, -14.295], [-2.781, 1.692, -14.153], [-3.95, 0.351, -12.464], [-9.193, -1.231, -12.368], [-9.572, 1.502, -12.3], [-4.562, 2.996, -12.249], [-6.586, 0.022, -12.023], [-1.417, 2.377, -11.89], [-4.604, 0.904, -10.51], [-6.13, 3.619, -10.465], [-3.065, 3.498, -10.433], [-9.248, -1.814, -10.41], [-0.018, 3.534, -10.398], [-7.756, 0.906, -10.396], [-1.534, 0.912, -10.318], [-6.204, 1.849, -9.843], [-1.551, 4.469, -9.806], [-4.573, -0.883, -9.787], [-7.716, -0.909, -9.758], [-3.082, 1.764, -9.723], [-10.752, -0.906, -9.699], [-9.256, 1.747, -9.691], [-6.147, 1.782, -7.929], [-4.608, -0.879, -7.896], [-1.546, 4.432, -7.881], [-7.69, -0.893, -7.876], [-3.091, 1.77, -7.847], [-9.239, 1.778, -7.833], [-10.759, -0.893, -7.829], [-6.147, 0.007, -7.265], [-4.621, 2.67, -7.249], [-7.684, 2.664, -7.239], [-1.543, 2.667, -7.231], [-3.073, -0.006, -7.232], [-0.019, 5.32, -7.215], [-9.226, -0.007, -7.212], [-9.226, -0.002, -5.333], [-6.152, 0.005, -5.364], [-7.688, 2.663, -5.35], [-3.079, -0.003, -5.343], [-4.622, 2.669, -5.355], [-0.006, -0.004, -5.332], [-1.542, 2.663, -5.341], [-0.003, 1.775, -4.714], [-7.686, -0.888, -4.72], [-9.23, 1.777, -4.715], [-4.618, -0.886, -4.722], [-6.152, 1.776, -4.721], [-1.543, 4.437, -4.712], [-3.081, 1.776, -4.721], [0.0, 1.776, -2.831], [-7.692, -0.888, -2.831], [-9.23, 1.776, -2.831], [-4.615, -0.888, -2.831], [-6.153, 1.776, -2.831], [-1.538, 4.441, -2.831], [-3.077, 1.776, -2.831], [-1.538, 0.888, -2.204], [-9.23, -1.776, -2.204], [0.0, 3.553, -2.204], [-6.153, 3.553, -2.204], [-7.692, 0.888, -2.204], [-3.077, 3.553, -2.204], [-4.615, 0.888, -2.204], [-1.538, 0.888, -0.317], [-9.23, -1.776, -0.317], [0.0, 3.553, -0.317], [-6.153, 3.553, -0.317], [-7.692, 0.888, -0.317], [-3.077, 3.553, -0.317], [-4.615, 0.888, -0.317], [-9.23, 0.0, 0.314], [-6.153, 0.0, 0.314], [-7.692, 2.664, 0.314], [-3.077, 0.0, 0.314], [-4.615, 2.664, 0.314], [0.0, 0.0, 0.314], [-1.538, 2.664, 0.314], [-9.23, 0.0, 2.206], [-6.153, 0.0, 2.206], [-7.692, 2.664, 2.206], [-3.077, 0.0, 2.206], [-4.615, 2.664, 2.206], [0.0, 0.0, 2.206], [-1.538, 2.664, 2.206], [-1.538, 0.888, 2.831], [-9.23, -1.776, 2.831], [0.0, 3.553, 2.831], [-6.153, 3.553, 2.831], [-7.692, 0.888, 2.831], [-3.077, 3.553, 2.831], [-4.615, 0.888, 2.831], [-1.533, 0.892, 4.712], [-9.226, -1.775, 4.728], [0.005, 3.555, 4.724], [-6.155, 3.545, 4.73], [-7.696, 0.885, 4.735], [-3.076, 3.561, 4.719], [-4.622, 0.889, 4.721], [0.003, 1.777, 5.344], [-7.685, -0.893, 5.359], [-9.232, 1.783, 5.357], [-4.621, -0.886, 5.344], [-6.161, 1.767, 5.362], [-1.532, 4.449, 5.335], [-3.076, 1.779, 5.321], [-3.074, 1.778, 7.192], [-1.531, 4.458, 7.223], [-10.765, -0.88, 7.242], [-4.619, -0.891, 7.239], [-9.239, 1.791, 7.265], [-7.679, -0.896, 7.269], [-6.164, 1.756, 7.277], [-1.554, 2.68, 7.819], [-3.075, 0.011, 7.827], [-4.602, 2.651, 7.832], [-9.217, 0.008, 7.854], [-0.014, 0.019, 7.89], [-7.699, 2.66, 7.905], [-6.143, -0.024, 7.92], [-1.573, 2.7, 9.694], [-4.582, 2.633, 9.699], [-3.074, 0.004, 9.701], [-9.207, 0.027, 9.737], [-0.032, 0.054, 9.856], [-7.712, 2.654, 9.848], [-6.131, -0.044, 9.907], [-0.021, 1.91, 10.296], [-3.065, 1.751, 10.394], [-6.111, 1.792, 10.386], [-4.511, -0.963, 10.397], [-1.603, 4.437, 10.416], [-9.29, 1.762, 10.456], [-7.738, -0.894, 10.484], [-10.598, 0.453, 12.451], [-0.351, 0.433, 12.566], [-5.471, 2.342, 12.597], [-5.902, -0.332, 12.644], [-3.358, 1.052, 12.838], [-2.804, 3.664, 13.031], [-8.127, 2.001, 13.143], [-8.602, -0.703, 13.086], [-9.919, -1.847, 14.994], [-4.571, -0.483, 15.026], [-10.628, 0.823, 15.167], [-5.201, 2.167, 15.188], [-2.017, 0.912, 15.518], [-7.382, -0.473, 15.656], [-2.638, 3.588, 15.812], [-8.044, 2.191, 15.867], [-3.79, 2.335, 17.536], [-9.203, 0.981, 17.589], [-9.847, -1.677, 17.739], [-4.455, -0.331, 17.722], [-6.613, 2.376, 18.218], [-1.228, 3.743, 18.235], [-1.868, 1.084, 18.361], [-7.274, -0.283, 18.412], [-3.036, -0.107, 20.105], [-8.435, -1.526, 20.145]]}, "structure_relaxed_in_r2scan": {"lattice_angstrom": [[0.0, 5.329, 0.0], [-10.768, -2.664, 0.0], [1.784, 2.289, 35.177]], "species": ["Sc", "Sc", "Sc", "Sc", "Si", "Si", "Si", "Si", "Sc", "Sc", "Sc", "Sc", "C", "C", "C", "C", "C", "C", "C", "Si", "Si", "Si", "Si", "Si", "Si", "Si", "C", "C", "C", "C", "C", "C", "C", "Si", "Si", "Si", "Si", "Si", "Si", "Si", "C", "C", "C", "C", "C", "C", "C", "Si", "Si", "Si", "Si", "Si", "Si", "Si", "C", "C", "C", "C", "C", "C", "C", "Si", "Si", "Si", "Si", "Si", "Si", "Si", "C", "C", "C", "C", "C", "C", "C", "Si", "Si", "Si", "Si", "Si", "Si", "Si", "C", "C", "C", "C", "C", "C", "C", "Si", "Si", "Si", "Si", "Si", "Si", "Si", "C", "C", "C", "C", "C", "C", "C", "Si", "Si", "Si", "Si", "Si", "Si", "Si", "C", "C", "C", "C", "C", "C", "C", "Si", "Si", "Si", "Si", "Si", "Si", "Si", "C", "C", "C", "C", "C", "C", "C", "Si", "Si", "Si", "Si", "Si", "Si", "Si", "Si", "Sc", "Si", "Sc", "Si", "Sc", "Sc", "Si", "Si", "Si", "Sc", "Sc", "Sc", "Sc", "Si", "Si", "Si", "Si", "Sc", "Sc", "Sc", "Sc", "Si", "Si", "Si", "Si"], "cartesian_positions_angstrom": [[-5.358, 0.258, -14.916], [-10.7, -1.133, -14.805], [-2.231, 4.372, -14.483], [-7.559, 2.934, -14.447], [-8.056, 0.26, -14.275], [-2.768, 1.715, -14.152], [-3.932, 0.388, -12.482], [-9.168, -1.196, -12.415], [-9.499, 1.546, -12.267], [-4.55, 3.013, -12.251], [-6.589, 0.022, -12.019], [-1.408, 2.403, -11.88], [-4.599, 0.889, -10.509], [-6.13, 3.608, -10.475], [-3.062, 3.492, -10.43], [-9.25, -1.807, -10.407], [-0.009, 3.532, -10.396], [-7.753, 0.911, -10.384], [-1.532, 0.908, -10.32], [-6.201, 1.842, -9.837], [-1.542, 4.464, -9.809], [-4.578, -0.892, -9.79], [-7.721, -0.912, -9.767], [-3.077, 1.76, -9.732], [-10.748, -0.917, -9.704], [-9.256, 1.758, -9.686], [-6.142, 1.782, -7.92], [-4.604, -0.881, -7.894], [-1.543, 4.432, -7.882], [-7.689, -0.894, -7.877], [-3.089, 1.766, -7.85], [-9.236, 1.777, -7.83], [-10.758, -0.892, -7.829], [-6.145, 0.005, -7.268], [-4.615, 2.667, -7.251], [-7.682, 2.662, -7.242], [-1.542, 2.666, -7.238], [-3.069, -0.008, -7.237], [-0.017, 5.322, -7.22], [-9.225, -0.007, -7.217], [-9.224, -0.004, -5.333], [-6.15, 0.004, -5.363], [-7.686, 2.663, -5.349], [-3.076, -0.004, -5.343], [-4.619, 2.668, -5.353], [-0.004, -0.005, -5.333], [-1.54, 2.662, -5.342], [-0.002, 1.774, -4.716], [-7.684, -0.888, -4.721], [-9.228, 1.775, -4.717], [-4.615, -0.887, -4.723], [-6.15, 1.776, -4.722], [-1.541, 4.436, -4.714], [-3.078, 1.775, -4.722], [0.0, 1.776, -2.831], [-7.692, -0.888, -2.831], [-9.23, 1.776, -2.831], [-4.615, -0.888, -2.831], [-6.153, 1.776, -2.831], [-1.538, 4.441, -2.831], [-3.077, 1.776, -2.831], [-1.538, 0.888, -2.204], [-9.23, -1.776, -2.204], [0.0, 3.553, -2.204], [-6.153, 3.553, -2.204], [-7.692, 0.888, -2.204], [-3.077, 3.553, -2.204], [-4.615, 0.888, -2.204], [-1.538, 0.888, -0.317], [-9.23, -1.776, -0.317], [0.0, 3.553, -0.317], [-6.153, 3.553, -0.317], [-7.692, 0.888, -0.317], [-3.077, 3.553, -0.317], [-4.615, 0.888, -0.317], [-9.23, 0.0, 0.314], [-6.153, 0.0, 0.314], [-7.692, 2.664, 0.314], [-3.077, 0.0, 0.314], [-4.615, 2.664, 0.314], [0.0, 0.0, 0.314], [-1.538, 2.664, 0.314], [-9.23, 0.0, 2.206], [-6.153, 0.0, 2.206], [-7.692, 2.664, 2.206], [-3.077, 0.0, 2.206], [-4.615, 2.664, 2.206], [0.0, 0.0, 2.206], [-1.538, 2.664, 2.206], [-1.538, 0.888, 2.831], [-9.23, -1.776, 2.831], [0.0, 3.553, 2.831], [-6.153, 3.553, 2.831], [-7.692, 0.888, 2.831], [-3.077, 3.553, 2.831], [-4.615, 0.888, 2.831], [-1.534, 0.895, 4.709], [-9.226, -1.771, 4.725], [0.002, 3.557, 4.722], [-6.156, 3.551, 4.726], [-7.698, 0.889, 4.73], [-3.076, 3.564, 4.716], [-4.622, 0.893, 4.715], [0.003, 1.779, 5.345], [-7.687, -0.887, 5.359], [-9.235, 1.787, 5.357], [-4.621, -0.881, 5.343], [-6.162, 1.772, 5.358], [-1.533, 4.454, 5.338], [-3.077, 1.783, 5.32], [-3.075, 1.786, 7.185], [-1.533, 4.464, 7.226], [-10.766, -0.877, 7.238], [-4.62, -0.88, 7.232], [-9.241, 1.797, 7.262], [-7.683, -0.885, 7.263], [-6.164, 1.766, 7.264], [-1.554, 2.684, 7.82], [-3.078, 0.021, 7.834], [-4.603, 2.663, 7.828], [-9.223, 0.017, 7.862], [-0.013, 0.025, 7.901], [-7.7, 2.67, 7.902], [-6.144, -0.013, 7.918], [-1.57, 2.702, 9.686], [-4.587, 2.654, 9.685], [-3.075, 0.039, 9.701], [-9.22, 0.044, 9.741], [-0.026, 0.062, 9.871], [-7.699, 2.68, 9.82], [-6.132, -0.022, 9.893], [-0.026, 1.92, 10.315], [-3.074, 1.786, 10.399], [-6.112, 1.814, 10.384], [-4.496, -0.945, 10.419], [-1.616, 4.437, 10.421], [-9.251, 1.793, 10.496], [-7.744, -0.872, 10.463], [-10.699, 0.328, 12.545], [-0.351, 0.313, 12.569], [-5.532, 2.252, 12.616], [-5.937, -0.423, 12.618], [-3.438, 0.936, 12.918], [-2.865, 3.573, 12.972], [-8.182, 1.919, 13.211], [-8.625, -0.766, 13.095], [-9.896, -1.894, 14.977], [-4.578, -0.486, 14.985], [-10.572, 0.783, 15.181], [-5.186, 2.168, 15.176], [-2.035, 0.892, 15.531], [-7.418, -0.521, 15.654], [-2.623, 3.567, 15.774], [-8.038, 2.139, 15.906], [-3.772, 2.32, 17.516], [-9.213, 0.947, 17.621], [-9.779, -1.71, 17.747], [-4.392, -0.349, 17.715], [-6.612, 2.345, 18.246], [-1.231, 3.716, 18.247], [-1.833, 1.063, 18.343], [-7.218, -0.302, 18.396], [-2.995, -0.106, 20.103], [-8.374, -1.526, 20.182]]}}, {"contact_face": "(001)", "contact_strains_percent": [4.9, -1.0], "area_angstrom2": 41.0, "formula": "C45Sc18Si65", "electron_barrier_eV": 1.34, "hole_barrier_eV": 1.57, "interface_energy_J_per_m2": 2.08, "rough_electron_barrier_at_the_opposite_face_eV": 1.52, "k_mesh": [6, 4, 1], "largest_force_eV_per_angstrom": 0.107, "relaxation_settled": true, "thickest_mixed_layer_angstrom": 0.0, "contact_atoms": 36, "contact_atoms_over_3.6_angstrom_from_the_semiconductors": 25, "structure_from_the_learned_potential": {"lattice_angstrom": [[0.0, 5.329, 0.0], [-7.692, -2.664, 0.0], [1.697, 0.952, 40.107]], "species": ["Sc", "Sc", "Si", "Si", "Sc", "Sc", "Si", "Si", "Si", "C", "C", "C", "C", "C", "Si", "Si", "Si", "Si", "Si", "C", "C", "C", "C", "C", "Si", "Si", "Si", "Si", "Si", "C", "C", "C", "C", "C", "Si", "Si", "Si", "Si", "Si", "C", "C", "C", "C", "C", "Si", "Si", "Si", "Si", "Si", "C", "C", "C", "C", "C", "Si", "Si", "Si", "Si", "Si", "C", "C", "C", "C", "C", "Si", "Si", "Si", "Si", "Si", "C", "C", "C", "C", "C", "Si", "Si", "Si", "Si", "Si", "C", "C", "C", "C", "C", "Si", "Si", "Si", "Si", "Si", "C", "C", "C", "C", "C", "Si", "Si", "Si", "Si", "Si", "Si", "Si", "Si", "Sc", "Sc", "Si", "Sc", "Si", "Sc", "Si", "Si", "Sc", "Sc", "Si", "Si", "Sc", "Sc", "Si", "Si", "Sc", "Sc", "Si", "Si", "Sc", "Sc", "Si", "Si", "Sc", "Sc"], "cartesian_positions_angstrom": [[-1.231, 0.588, -14.556], [-5.075, -0.761, -14.386], [-2.37, 3.139, -14.372], [-6.138, 1.858, -14.304], [-0.193, 3.321, -12.59], [-4.054, 1.715, -12.478], [-3.078, -0.979, -12.379], [-6.534, -1.838, -12.333], [-1.331, 0.682, -12.025], [-3.082, 3.576, -10.509], [-6.181, -1.799, -10.424], [-4.597, 0.924, -10.414], [-0.001, 3.526, -10.365], [-1.519, 0.87, -10.217], [-4.633, -0.844, -9.856], [-6.156, 1.744, -9.8], [-3.095, 1.78, -9.746], [-1.51, 4.386, -9.732], [-7.67, -0.867, -9.708], [-4.619, -0.889, -7.925], [-6.154, 1.78, -7.882], [-3.078, 1.798, -7.864], [-1.55, 4.422, -7.85], [-7.68, -0.893, -7.833], [-3.088, -0.002, -7.255], [-4.626, 2.676, -7.253], [-6.142, 0.006, -7.243], [-7.69, 2.654, -7.233], [-1.534, 2.658, -7.215], [-6.147, 0.002, -5.345], [-3.083, 0.001, -5.354], [-4.618, 2.67, -5.351], [-0.002, -0.004, -5.339], [-1.54, 2.66, -5.331], [0.004, 1.775, -4.72], [-4.616, -0.888, -4.72], [-6.152, 1.777, -4.721], [-1.542, 4.441, -4.721], [-3.082, 1.776, -4.721], [0.0, 1.776, -2.831], [-4.615, -0.888, -2.831], [-6.153, 1.776, -2.831], [-1.538, 4.441, -2.831], [-3.077, 1.776, -2.831], [-1.538, 0.888, -2.204], [-6.153, -1.776, -2.204], [0.0, 3.553, -2.204], [-3.077, 3.553, -2.204], [-4.615, 0.888, -2.204], [-1.538, 0.888, -0.317], [-6.153, -1.776, -0.317], [0.0, 3.553, -0.317], [-3.077, 3.553, -0.317], [-4.615, 0.888, -0.317], [-6.153, 0.0, 0.314], [-3.077, 0.0, 0.314], [-4.615, 2.664, 0.314], [0.0, 0.0, 0.314], [-1.538, 2.664, 0.314], [-6.153, 0.0, 2.206], [-3.077, 0.0, 2.206], [-4.615, 2.664, 2.206], [0.0, 0.0, 2.206], [-1.538, 2.664, 2.206], [-1.538, 0.888, 2.831], [-6.153, -1.776, 2.831], [0.0, 3.553, 2.831], [-3.077, 3.553, 2.831], [-4.615, 0.888, 2.831], [-1.54, 0.888, 4.723], [-6.154, -1.771, 4.721], [-0.002, 3.555, 4.721], [-3.077, 3.549, 4.72], [-4.611, 0.888, 4.72], [-0.004, 1.78, 5.347], [-4.61, -0.889, 5.346], [-6.15, 1.78, 5.337], [-1.544, 4.44, 5.347], [-3.076, 1.775, 5.355], [-6.149, 1.78, 7.218], [-4.603, -0.889, 7.235], [-1.551, 4.44, 7.242], [-0.007, 1.781, 7.241], [-3.075, 1.776, 7.257], [-6.139, 0.005, 7.836], [-0.002, 5.317, 7.84], [-4.617, 2.665, 7.876], [-1.547, 2.673, 7.882], [-3.08, 0.005, 7.896], [-6.126, 0.004, 9.709], [-7.69, 2.647, 9.716], [-4.618, 2.659, 9.767], [-3.086, 0.014, 9.83], [-1.542, 2.683, 9.819], [-7.654, -0.894, 10.268], [-4.632, -0.909, 10.41], [-1.521, 4.485, 10.416], [-6.155, 1.763, 10.43], [-3.102, 1.795, 10.505], [-7.305, -1.13, 12.507], [-4.902, -1.024, 12.897], [-1.4, 0.012, 12.911], [-2.202, 2.719, 13.055], [-6.215, 1.507, 13.237], [-4.419, 2.797, 14.837], [-3.387, 0.192, 14.908], [-0.678, 4.105, 14.949], [-7.225, -1.129, 15.097], [-1.278, 0.257, 16.744], [-5.038, -1.064, 16.724], [-2.336, 2.842, 16.727], [-6.155, 1.528, 16.706], [-0.616, 4.082, 18.524], [-4.454, 2.755, 18.528], [-7.209, -1.174, 18.523], [-3.375, 0.167, 18.547], [-1.227, 0.242, 20.333], [-5.078, -1.085, 20.33], [-2.316, 2.835, 20.334], [-6.169, 1.509, 20.333], [-0.615, 4.076, 22.14], [-4.454, 2.754, 22.135], [-7.21, -1.177, 22.139], [-3.375, 0.167, 22.119], [-1.269, 0.252, 23.926], [-5.048, -1.057, 23.932], [-2.336, 2.838, 23.939], [-6.16, 1.525, 23.95]]}, "structure_relaxed_in_r2scan": {"lattice_angstrom": [[0.0, 5.329, 0.0], [-7.692, -2.664, 0.0], [1.696, 0.934, 40.107]], "species": ["Sc", "Sc", "Si", "Si", "Sc", "Sc", "Si", "Si", "Si", "C", "C", "C", "C", "C", "Si", "Si", "Si", "Si", "Si", "C", "C", "C", "C", "C", "Si", "Si", "Si", "Si", "Si", "C", "C", "C", "C", "C", "Si", "Si", "Si", "Si", "Si", "C", "C", "C", "C", "C", "Si", "Si", "Si", "Si", "Si", "C", "C", "C", "C", "C", "Si", "Si", "Si", "Si", "Si", "C", "C", "C", "C", "C", "Si", "Si", "Si", "Si", "Si", "C", "C", "C", "C", "C", "Si", "Si", "Si", "Si", "Si", "C", "C", "C", "C", "C", "Si", "Si", "Si", "Si", "Si", "C", "C", "C", "C", "C", "Si", "Si", "Si", "Si", "Si", "Si", "Si", "Si", "Sc", "Sc", "Si", "Sc", "Si", "Sc", "Si", "Si", "Sc", "Sc", "Si", "Si", "Sc", "Sc", "Si", "Si", "Sc", "Sc", "Si", "Si", "Sc", "Sc", "Si", "Si", "Sc", "Sc"], "cartesian_positions_angstrom": [[-1.207, 0.555, -14.516], [-5.061, -0.755, -14.371], [-2.37, 3.129, -14.352], [-6.131, 1.859, -14.236], [-0.226, 3.32, -12.6], [-4.03, 1.698, -12.461], [-3.074, -0.956, -12.375], [-6.521, -1.764, -12.35], [-1.338, 0.722, -12.007], [-3.077, 3.577, -10.518], [-6.186, -1.806, -10.434], [-4.597, 0.921, -10.407], [-0.006, 3.526, -10.364], [-1.524, 0.871, -10.205], [-4.635, -0.85, -9.855], [-6.158, 1.743, -9.804], [-3.096, 1.781, -9.742], [-1.506, 4.388, -9.725], [-7.673, -0.864, -9.708], [-4.621, -0.895, -7.925], [-6.155, 1.777, -7.884], [-3.078, 1.796, -7.864], [-1.552, 4.42, -7.848], [-7.678, -0.896, -7.834], [-3.089, -0.004, -7.257], [-4.628, 2.671, -7.252], [-6.143, 0.005, -7.244], [-7.688, 2.651, -7.235], [-1.534, 2.656, -7.216], [-6.147, -0.0, -5.346], [-3.083, 0.0, -5.355], [-4.617, 2.67, -5.351], [-0.002, -0.007, -5.341], [-1.538, 2.658, -5.332], [0.004, 1.772, -4.719], [-4.616, -0.888, -4.72], [-6.152, 1.776, -4.721], [-1.541, 4.439, -4.721], [-3.082, 1.776, -4.721], [0.0, 1.776, -2.831], [-4.615, -0.888, -2.831], [-6.153, 1.776, -2.831], [-1.538, 4.441, -2.831], [-3.077, 1.776, -2.831], [-1.538, 0.888, -2.204], [-6.153, -1.776, -2.204], [0.0, 3.553, -2.204], [-3.077, 3.553, -2.204], [-4.615, 0.888, -2.204], [-1.538, 0.888, -0.317], [-6.153, -1.776, -0.317], [0.0, 3.553, -0.317], [-3.077, 3.553, -0.317], [-4.615, 0.888, -0.317], [-6.153, 0.0, 0.314], [-3.077, 0.0, 0.314], [-4.615, 2.664, 0.314], [0.0, 0.0, 0.314], [-1.538, 2.664, 0.314], [-6.153, 0.0, 2.206], [-3.077, 0.0, 2.206], [-4.615, 2.664, 2.206], [0.0, 0.0, 2.206], [-1.538, 2.664, 2.206], [-1.538, 0.888, 2.831], [-6.153, -1.776, 2.831], [0.0, 3.553, 2.831], [-3.077, 3.553, 2.831], [-4.615, 0.888, 2.831], [-1.539, 0.888, 4.721], [-6.152, -1.771, 4.72], [-0.001, 3.556, 4.72], [-3.075, 3.549, 4.719], [-4.611, 0.889, 4.72], [-0.002, 1.78, 5.345], [-4.607, -0.887, 5.345], [-6.15, 1.78, 5.339], [-1.544, 4.441, 5.347], [-3.074, 1.775, 5.356], [-6.147, 1.781, 7.218], [-4.6, -0.887, 7.231], [-1.548, 4.443, 7.239], [-0.001, 1.781, 7.236], [-3.074, 1.776, 7.258], [-6.134, 0.007, 7.84], [0.002, 5.318, 7.842], [-4.617, 2.667, 7.882], [-1.542, 2.675, 7.877], [-3.078, 0.006, 7.898], [-6.118, 0.006, 9.711], [-7.69, 2.655, 9.717], [-4.62, 2.662, 9.765], [-3.08, 0.009, 9.842], [-1.529, 2.685, 9.812], [-7.646, -0.891, 10.254], [-4.627, -0.917, 10.394], [-1.511, 4.482, 10.398], [-6.156, 1.768, 10.472], [-3.104, 1.802, 10.522], [-7.275, -1.12, 12.496], [-4.894, -1.026, 12.889], [-1.347, 0.008, 12.93], [-2.215, 2.687, 13.046], [-6.223, 1.497, 13.22], [-4.42, 2.77, 14.807], [-3.383, 0.172, 14.906], [-0.678, 4.075, 14.927], [-7.227, -1.172, 15.078], [-1.289, 0.263, 16.729], [-5.057, -1.047, 16.714], [-2.361, 2.865, 16.71], [-6.178, 1.544, 16.689], [-0.62, 4.063, 18.518], [-4.471, 2.748, 18.525], [-7.2, -1.2, 18.505], [-3.373, 0.144, 18.537], [-1.232, 0.25, 20.335], [-5.088, -1.084, 20.341], [-2.334, 2.855, 20.338], [-6.194, 1.533, 20.332], [-0.616, 4.059, 22.144], [-4.465, 2.741, 22.144], [-7.204, -1.196, 22.172], [-3.364, 0.148, 22.132], [-1.279, 0.262, 23.955], [-5.055, -1.025, 23.953], [-2.356, 2.862, 23.955], [-6.183, 1.555, 23.972]]}}], "notes_on_the_results": {"notes": ["the search could add or remove atoms at the chemical potentials given, as if from a reservoir, and the interface energy includes what that gained; had the two crystals been their only source, with pure elements left over, the same cells would give 2.10 J/m², or less if those elements reacted in turn"]}, "run_times": ["structure search with the learned potential PET-MAD, 4 runs (128 to 182 atoms): 418 to 1,291 s each on 16 vCPUs (AMD EPYC, Intel Xeon).", "r²SCAN relaxation in our DFT code, 4 runs (128 to 182 atoms): 66 to 168 s each on 16 vCPUs (AMD EPYC).", "r²SCAN single point in our DFT code (166 atoms): 409 s on 16 vCPUs (AMD EPYC).", "r²SCAN single point in our DFT code, 3 runs (128 to 182 atoms): 80 to 306 s each on 16 vCPUs (AMD EPYC)."]}